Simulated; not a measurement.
{"formula": "RbYIn2Cl6", "space_group": "R3", "property": "relaxed structure and formation energy", "method": {"name": "r²SCAN+rVV10", "program": "dft"}, "notes": ["A learned potential took the relaxation's first steps, and DFT finished it. No distortion of lower symmetry was looked for, except any that an order of spins or orbitals brings, so the crystal may be unstable against one.", "The hull is built from a list of measured and predicted phases of these elements, in the same method. Most of those were relaxed by a learned potential and then loosely by DFT, which in a few left the potential's cell as it was.", "In our tests the cohesive energies of 22 transition metals missed by 0.4 eV per atom on average, and a compound carries its elements' errors in proportion.", "A label such as In1 counts that element's sites, in the structure's order.", "Our list of phases has no other structure of this formula, so none was compared.", "The gap of a halide in r²SCAN+rVV10 is typically 25 to 35% too narrow, by our tests."], "caution": "Some of these results are doubtful; see the notes after them.", "values": {"formation_energy_eV_per_atom": -1.926, "energy_above_hull_meV_per_atom": 57, "cohesive_energy_eV_per_atom": 3.76, "band_gap_eV": 3.66, "gap_is_direct": false, "least_direct_gap_eV": 3.77, "density_g_per_cm3": 3.25, "volume_Å3_per_atom": 31.52, "magnetic_order": "none", "dimensions_of_bonding": 3, "is_polar": true, "nearest_neighbours_Å": {"Y–Cl": 2.61, "In–Cl": 3.0, "Rb–Cl": 3.13}, "neighbours": {"Rb": "6 Cl (3 at 3.13 and 3 at 3.26 Å)", "Y": "6 Cl (3 at 2.61 and 3 at 2.67 Å) [YCl₆ octahedron, angles 82 to 97°]", "In1": "6 Cl (3 at 3.00 and 3 at 3.27 Å)", "In2": "6 Cl (3 at 3.13 and 3 at 3.38 Å)", "Cl1": "1 Y at 2.61 Å, 1 Rb at 3.26 Å and 2 In at 3.27 and 3.38 Å", "Cl2": "1 Y at 2.67 Å, 2 In at 3.00 and 3.13 Å and 1 Rb at 3.13 Å"}, "shortest_distances_of_other_pairs_Å": {"Y–In": 3.96}, "lowest_mixture_of_other_formulas": [{"formula": "YIn2Cl5", "space_group": "Pnma", "share_of_atoms": 0.4, "formation_energy_eV_per_atom": -1.876, "structure_is_by_analogy": true}, {"formula": "Rb2YCl5", "space_group": "Pnma", "share_of_atoms": 0.4, "formation_energy_eV_per_atom": -2.575, "structure_is_from": "Alexandria"}, {"formula": "In7Cl9", "space_group": "Pa-3", "share_of_atoms": 0.178, "formation_energy_eV_per_atom": -1.137, "structure_is_from": "the Materials Project"}, {"formula": "In", "share_of_atoms": 0.022}], "energy_above_that_mixture_meV_per_atom": 57}, "structure": {"cell": {"a": 7.978, "c": 17.155}, "sites": [["Rb", "3a", 0, 0, 0], ["Y", "3a", 0, 0, 0.475], ["In", "3a", 0, 0, 0.2441], ["In", "3a", 0, 0, 0.7573], ["Cl", "9b", 0.0243, 0.4171, 0.2176], ["Cl", "9b", 0.078, 0.662, 0.04]], "relaxed_in": "r²SCAN+rVV10", "before_relaxation": {"source": "a calculated one from the Alexandria database", "space_group": "R3", "cell": {"a": 7.876, "c": 20.08}, "sites": [["Rb", "3a", 0, 0, 0], ["Y", "3a", 0, 0, 0.4899], ["In", "3a", 0, 0, 0.2865], ["In", "3a", 0, 0, 0.7923], ["Cl", "9b", 0.0269, 0.4055, 0.2254], ["Cl", "9b", 0.0735, 0.6732, 0.0709]]}}, "notes_on_the_results": {"notes": ["The crystal's relaxation moved far from the starting structure.", "Through its 6 Cl, Y shares a face with 1 In, edges with 3 In, and corners with 3 In. Through its 6 Cl, In1 shares a face with 1 Y, and corners with 3 Y and 6 In (In–Cl–In 106 to 130°). Through its 6 Cl, In2 shares edges with 3 Y, and corners with 6 In (In–Cl–In 106 to 130°). That count leaves out Rb.", "The formation energy is relative to bcc Rb, hcp Y (ferromagnetic in r²SCAN+rVV10, unlike the real metal; the moments lower that metal by about 40 meV per Y atom), fcc In and Cl₂ molecules.", "No moments survive from a start with parallel spins.", "The band gap is indirect, from the zone-boundary point k = (0, 0, 1.5) to the zone-boundary point k = (0, 0.5, 1). The least direct gap lies at the zone-boundary point k = (0, 0, 1.5). Here k is in the reciprocal axes of the conventional cell."], "on_the_method": {"known_error": "On compounds with a large volume per atom in our tests, it missed measured formation enthalpies by 0.06 eV per atom and volumes by 1.7% on average. Its competing phases and elements may have used any of our builds. Put on one zero, their energies agreed within 0.13 meV per atom in nine of ten, but about one magnetic run in fifty ended in another state."}}, "run_times": {"relaxation_and_ground_state": ["The learned potential PET-MAD, first guess at the structure, which DFT may not use (10 atoms): 13 s on 4 vCPUs (Intel Xeon).", "r²SCAN+rVV10 single point (10 atoms, 3×3×3 k-mesh, spin-polarised): 9 s on 4 vCPUs (AMD EPYC).", "r²SCAN+rVV10 relaxation, 2 runs (10 atoms, 3×3×3 k-mesh): 15 s (2 steps) and 32 s (10 steps) on 4 vCPUs (Intel Xeon).", "r²SCAN+rVV10 relaxation (10 atoms, 5×5×5 k-mesh, 2 steps): 9 s on 16 vCPUs (Intel Xeon).", "r²SCAN+rVV10 single point with band energies (10 atoms, 3×3×3 k-mesh, bands at 48 k-points): 7 s on 16 vCPUs (Intel Xeon).", "r²SCAN+rVV10 single point with band energies (10 atoms, 3×3×3 k-mesh, bands at 27 k-points): 16 s on 4 vCPUs (Intel Xeon).", "Together these used 9.9 vCPU-minutes."]}}